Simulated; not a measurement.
{"formula": "ScWN3", "space_group": "R3c", "property": "second-order optical susceptibility", "method": {"name": "r²SCAN perturbation theory to third order, for the electrons at low frequency with the ions held", "program": "The DFT code, with our own scripts for the figures over directions", "known_error": "In our tests on 17 crystals with gaps over 1.5 eV in r²SCAN, a main entry was typically 15% from the one measured with infrared light and at worst 3 times it, in NaNO₂, and small entries were far rougher."}, "notes": ["The response has local fields but no excitons, and keeps r²SCAN's own gap, which is about 1.9 eV on its k-mesh, though a mesh can miss the band edges.", "d is half of χ⁽²⁾, in Voigt's notation with x along a and z along c. Symmetry, and Kleinman's at low frequency, gives the entries that aren't listed, and all change sign in the inverted crystal.", "A powder's d is Kurtz and Perry's root mean square over orientations, which ignores phase matching. The largest d is a size, without its sign.", "The values leave out spin–orbit coupling.", "The remaining notes are on the crystal's structure and ground state.", "The gap in r²SCAN is typically 20 to 30% too narrow, by our tests.", "With spin–orbit coupling a gap in r²SCAN is usually too narrow, so it needn't be nearer the real one than the gap without."], "caution": "The crystal's structure or ground state is in some doubt; see the notes after the results.", "values": {"powder_d_pm_per_V": 46.8, "largest_d_with_pump_and_harmonic_polarised_alike_pm_per_V": 95.7, "light_polarised_for_that_d": "along c", "d_pm_per_V": {"d33": -95.7, "d22": 19.2, "d31": -10.5}, "refractive_indices_for_light_polarised": {"across c": 3.521, "along c": 3.006}, "miller_ratio_pm_per_V": 0.043}, "structure": {"cell": {"a": 5.318, "c": 14.16}, "sites": [["Sc", "6a", 0, 0, 0], ["W", "6a", 0, 0, 0.2207], ["N", "18b", 0.0545, 0.3402, 0.2782]], "relaxed_in": "r²SCAN", "starting_structure": "a calculated one from the Alexandria database"}, "ground_state": {"method": "r²SCAN", "program": "dft", "energy_above_hull_meV_per_atom": 49, "magnetic_order": "none"}, "notes_on_the_results": {"notes": ["Miller's ratio is the powder's d over the cube of the mean linear susceptibility. The run bounds its own numerical error at 0.13 pm/V in an entry of d.", "The remaining notes are on the crystal's structure and ground state.", "In a separate calculation of its elastic constants at 0 K, a strain lowered the structure's energy, so it came out mechanically unstable. These values are for it undistorted."]}, "run_times": {"this_property": ["r²SCAN DFPT Raman tensors and χ⁽²⁾ with their ground state (10 atoms, 5×5×5 k-mesh, 7×7×7 k-mesh for the density and further k-points of its own for the field's response): 60 s on 16 vCPUs (AMD EPYC)."]}}